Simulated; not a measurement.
{"formula": "CoW3(PO4)6", "space_group": "R3", "property": "Bader charges", "method": {"name": "r²SCAN+U (U = 2.3 eV on Co and 3 eV on W), with Bader's analysis of the density", "program": "our DFT code", "known_error": "In our tests on over 100 crystals, our DFT code's and VASP's mean charges of an element differed by 0.01 e in the median, and by about 0.3 e at most, in perchlorates, where our DFT code's match a calculation with all the electrons."}, "notes": ["Sites are numbered by element in the order of the structure's list, and are given only where an element's atoms differ by 0.05 e or more.", "A Bader charge is not an oxidation state: in a salt it's usually smaller, and in an alloy it also counts how the atoms share the space.", "Our own script averages the atoms' charges, and gives any maximum of the density on a bond between two like atoms of a non-metal or metalloid to those atoms.", "The values leave out spin–orbit coupling.", "The remaining notes are on the crystal's structure and ground state.", "The gap in r²SCAN+U may be too narrow, but a U on Mo or W can also open a gap in a crystal that is really a metal.", "The magnetic orders were compared without spin–orbit coupling, which is strong on W, and can change which is lowest.", "r²SCAN+U can choose the wrong magnetic order, or give one to a crystal that really has none."], "caution": "The crystal's structure or ground state is in some doubt; see the notes after the results.", "structure": {"cell": {"a": 8.602, "c": 21.789}, "sites": [["Co", "3a", 0, 0, -0.0013], ["W", "3a", 0, 0, 0.2176], ["W", "3a", 0, 0, 0.5011], ["W", "3a", 0, 0, 0.7162], ["P", "9b", 0.0051, 0.2841, 0.1071], ["P", "9b", -0.0012, 0.7149, 0.6104], ["O", "9b", -0.0176, 0.8142, 0.5526], ["O", "9b", 0.0504, 0.2098, 0.766], ["O", "9b", 0.0095, 0.8224, 0.2699], ["O", "9b", 0.069, 0.2233, 0.0545], ["O", "9b", 0.1483, 0.4696, 0.8348], ["O", "9b", 0.1464, 0.488, 0.12], ["O", "9b", 0.1769, 0.7199, 0.3331], ["O", "9b", 0.1805, 0.739, 0.6134]], "relaxed_in": "r²SCAN+U (U = 2.3 eV on Co and 3 eV on W)", "starting_structure": "a calculated one from the Materials Project"}, "values": {"mean_charges_e": {"Co": 1.57, "W": 3.16, "P": 3.9, "O": -1.44}, "charges_of_unlike_sites_e": {"W1": 3.06, "W2": 3.34, "W3": 3.06, "O1": -1.39, "O2": -1.43, "O3": -1.42, "O4": -1.51, "O5": -1.44, "O6": -1.36, "O7": -1.43, "O8": -1.5}, "mean_basin_volumes_Å3": {"Co": 9.0, "W": 9.2, "P": 2.8, "O": 16.1}}, "ground_state": {"method": "r²SCAN+U", "program": "our DFT code", "energy_above_hull_meV_per_atom": 17, "magnetic_order": "ferrimagnetic", "kind_of_order_is_decided_in_this_method": false}, "notes_on_the_results": {"notes": ["The basins leave out 5% of the cell, where the density is under 0.001 electrons per bohr³.", "The remaining notes are on the crystal's structure and ground state.", "The magnetic order is undecided, since the lowest states are too close to rank with confidence.", "The gap depends on the order: in r²SCAN+U and on the same k-points, another state, with opposed spins and no net moment, has a gap that is 0.13 eV wider."]}, "run_times": {"this_property": ["Our DFT code, r²SCAN+U single point with Bader charges (34 atoms, 98 k-points, spin-polarised): 88 s on 16 vCPUs (AMD EPYC)."]}}